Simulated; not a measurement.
{"formula": "Y3Ag3ZrSe8", "space_group": "R-3m", "property": "spin–orbit splittings at the band edges", "method": {"name": "r²SCAN with spin–orbit coupling", "program": "dft", "known_error": "In our tests on 11 semiconductors with no atom heavier than tellurium, r²SCAN's split-off energies were typically 5% under the measured ones (in Carrier and Wei, arXiv:cond-mat/0403409), while its gaps are usually too narrow, and its spin splittings have had only one test against measurement (Sakano et al., arXiv:1205.3005)."}, "notes": ["The bands, and so the gap, were made self-consistent with spin–orbit coupling, with no atom moved.", "The crystal has an inversion, which with time reversal keeps every level twofold, so no band's spins are split.", "Coordinates of k are in the reciprocal axes of the conventional cell.", "The remaining notes are on the crystal's structure and ground state.", "r²SCAN+rVV10 puts Cu's and Ag's filled d levels too high, so such a compound's gap is typically 0.6 to 1.1 eV too narrow, and can close."], "values": {"r²SCAN_gap_without_the_coupling_eV": 1.36, "r²SCAN_gap_with_the_coupling_eV": 1.26, "valence_top_at": "zone-boundary point k = (0, 0, 1.5)", "conduction_bottom_at": "Γ", "valence_spin_splitting_meV": 0, "valence_spin_splitting_coefficient_α_eV_Å": 0, "conduction_spin_splitting_meV": 0, "conduction_spin_splitting_coefficient_α_eV_Å": 0}, "structure": {"cell": {"a": 8.147, "c": 19.475}, "sites": [["Ag", "9d", 0.5, 0, 0.5], ["Y", "9e", 0.5, 0, 0], ["Zr", "3a", 0, 0, 0], ["Se", "6c", 0, 0, 0.2505], ["Se", "18h", 0.1597, 0.8403, 0.0792]], "relaxed_in": "r²SCAN+rVV10", "starting_structure": "a calculated one from the Alexandria database"}, "ground_state": {"method": "r²SCAN+rVV10", "program": "dft", "energy_above_hull_meV_per_atom": 49, "magnetic_order": "none"}, "notes_on_the_results": {"notes": ["Without the coupling, the conduction edge at Γ has three levels within 56 meV. With it, the second pair of levels there lies 1.5 meV higher than the first, and the third 64 meV higher. The closest fit to one threefold level has a split-off energy of 3.2 meV. That doesn't count as a value, since the fit misses one of the levels by 4.8 meV.", "Without the coupling, the valence edge isn't a threefold level that lies clear of the other bands, so it gets no split-off energy."]}, "run_times": {"this_property": ["r²SCAN single point, 2 runs (15 atoms): 15 s (3×3×3 k-mesh) and 22 s (5×5×5 k-mesh) on 4 vCPUs (AMD EPYC).", "r²SCAN single point with band energies, 2 runs (15 atoms, 3×3×3 k-mesh): 19 s (bands at 15 k-points) and 29 s (bands at 35 k-points) on 4 vCPUs (AMD EPYC).", "r²SCAN single point with band energies (15 atoms, 3×3×3 k-mesh, bands at 40 k-points): 11 s on 16 vCPUs (AMD EPYC).", "r²SCAN+SOC single point with band energies (15 atoms, 3×3×3 k-mesh, with a search for the band edges over many further k-points): 16 s on 16 vCPUs (AMD EPYC).", "Together these used 13 vCPU-minutes."]}}